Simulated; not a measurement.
{"formula": "Cs2Sn3Br8", "space_group": "C2/m", "property": "relaxed structure and formation energy", "method": {"name": "r²SCAN+rVV10", "program": "dft"}, "notes": ["A learned potential took the relaxation's first steps, and DFT finished it. No distortion of lower symmetry was looked for, except any that an order of spins or orbitals brings, so the crystal may be unstable against one.", "The values with spin–orbit coupling rest on a further run, with no atom moved. All the others leave it out.", "The hull is built from a list of measured and predicted phases of these elements, in the same method. Most of those were relaxed by a learned potential and then loosely by DFT, which in a few left the potential's cell as it was.", "A label such as Sn1 counts that element's sites, in the structure's order.", "The formation energy is relative to bcc Cs, grey Sn and solid Br₂.", "Our list of phases has no other structure of this formula, so none was compared.", "The gap of a halide in r²SCAN+rVV10 is typically 25 to 35% too narrow, by our tests."], "caution": "Some of these results are doubtful; see the notes after them.", "values": {"formation_energy_eV_per_atom": -1.179, "energy_above_hull_meV_per_atom": 69, "cohesive_energy_eV_per_atom": 3.01, "band_gap_eV": 2.65, "gap_is_direct": true, "least_direct_gap_eV": 2.65, "density_g_per_cm3": 4.08, "volume_Å3_per_atom": 39.48, "magnetic_order": "none", "formation_energy_with_spin_orbit_eV_per_atom": -1.171, "band_gap_with_spin_orbit_eV": 2.59, "least_direct_gap_with_spin_orbit_eV": 2.59, "dimensions_of_bonding": 3, "is_polar": false, "nearest_neighbours_Å": {"Sn–Br": 2.81, "Cs–Br": 3.52}, "neighbours": {"Cs": "6 Br at 3.52 to 3.62 Å [distorted CsBr₆ trigonal prism]", "Sn1": "6 Br (4 at 2.97 and 2 at 3.00 Å) [SnBr₆ octahedron, angles 85 to 95°]", "Sn2": "6 Br (2 at 2.81, 2 at 2.94 and 2 at 3.31 Å)", "Br1": "3 Sn (1 at 3.00 and 2 at 3.31 Å) and 1 Cs at 3.61 Å", "Br2": "2 Sn at 2.81 Å (97° apart) and 1 Cs at 3.52 Å", "Br3": "2 Sn at 2.94 and 2.97 Å (97° apart) and 2 Cs at 3.55 and 3.62 Å"}, "shortest_distances_of_other_pairs_Å": {"Sn–Sn": 3.72}, "lowest_mixture_of_other_formulas": [{"formula": "CsSn2Br5", "space_group": "I4/mcm", "share_of_atoms": 0.879, "formation_energy_eV_per_atom": -1.18, "structure_is_from": "the Materials Project"}, {"formula": "Cs4SnBr6", "space_group": "R-3c", "share_of_atoms": 0.121, "formation_energy_eV_per_atom": -1.741, "structure_is_by_analogy": true}], "energy_above_that_mixture_meV_per_atom": 69}, "structure": {"cell": {"a": 16.912, "b": 7.938, "c": 8.03, "beta": 107.77}, "sites": [["Cs", "4i", 0.2626, 0, 0.7998], ["Sn", "2a", 0, 0, 0], ["Sn", "4h", 0, 0.2345, 0.5], ["Br", "4i", 0.1268, 0, 0.3554], ["Br", "4i", 0.3976, 0, 0.5426], ["Br", "8j", 0.0975, 0.2528, 0.8713]], "relaxed_in": "r²SCAN+rVV10", "before_relaxation": {"source": "a calculated one from the Alexandria database", "space_group": "C2/m", "cell": {"a": 17.409, "b": 8.946, "c": 7.834, "beta": 107.95}, "sites": [["Cs", "4i", 0.2661, 0, 0.8249], ["Sn", "2a", 0, 0, 0], ["Sn", "4h", 0, 0.2574, 0.5], ["Br", "4i", 0.1031, 0, 0.3919], ["Br", "4i", 0.3922, 0, 0.5337], ["Br", "8j", 0.1002, 0.231, 0.8884]]}}, "notes_on_the_results": {"notes": ["The crystal's relaxation moved far from the starting structure.", "Through its 6 Br, each Sn shares edges with 4 Sn. That count leaves out Cs.", "No moments survive from a start with parallel spins.", "The band gap is direct, at the zone-boundary point k = (0.5, 0.5, −0.5). The valence bands are as high at a point near k = (0.04, 0.46, −0.49), to within 0.01 eV. The conduction bands are as low at the zone-boundary point k = (1, 0, 0), to within 0.01 eV. Here k is in the reciprocal axes of the conventional cell."], "on_the_method": {"known_error": "On compounds with a large volume per atom in our tests, it missed measured formation enthalpies by 0.06 eV per atom and volumes by 1.7% on average. Its competing phases and elements may have used any of our builds. Put on one zero, their energies agreed within 0.13 meV per atom in nine of ten, but about one magnetic run in fifty ended in another state."}}, "run_times": {"relaxation_and_ground_state": ["The learned potential PET-MAD, first guess at the structure, which DFT may not use (13 atoms): 11 s on 4 vCPUs (AMD EPYC).", "r²SCAN+rVV10 single point (13 atoms, 24 k-points, spin-polarised): 7 s on 16 vCPUs (Intel Xeon).", "r²SCAN+rVV10 single point (13 atoms, 15 k-points): 13 s on 4 vCPUs (Intel Xeon).", "r²SCAN+rVV10 relaxation, 3 runs (13 atoms): from 5 s (3×3×3 k-mesh, 2 steps) to 26 s (24 k-points, 10 steps) on 16 vCPUs (Intel Xeon), summing to 47 s.", "r²SCAN+rVV10 single point with band energies, 3 runs (13 atoms, 3×3×3 k-mesh): from 4 s (bands at 30 k-points) to 14 s (bands at 29 k-points) on 16 vCPUs, summing to 28 s.", "r²SCAN+rVV10+SOC single point with band energies (13 atoms, 15 k-points, bands at 13 k-points): 11 s on 16 vCPUs (Intel Xeon).", "Together these used 26 vCPU-minutes."]}}